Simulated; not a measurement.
{"formula": "LiYbGaF6", "space_group": "P-31c", "property": "Bader charges", "method": {"name": "r²SCAN, with Bader's analysis of the density", "program": "our DFT code", "known_error": "In our tests on over 100 crystals, our DFT code's and VASP's mean charges of an element differed by 0.01 e in the median, and by about 0.3 e at most, in perchlorates, where our DFT code's match a calculation with all the electrons."}, "notes": ["A Bader charge is not an oxidation state: in a salt it's usually smaller, and in an alloy it also counts how the atoms share the space.", "Our own script averages the atoms' charges, and gives any maximum of the density on a bond between two like atoms of a non-metal or metalloid to those atoms.", "Electrons between the atoms, as in an electride, count as an atom's unless the density has a maximum there.", "The values leave out spin–orbit coupling.", "The remaining notes are on the crystal's structure and ground state.", "r²SCAN binds trivalent Yb too weakly, by about 0.6 eV for each Yb atom beyond its usual error, and divalent YbCl₂ by 0.4, in our tests against measurement."], "caution": "The crystal's structure or ground state is in some doubt; see the notes after the results.", "structure": {"cell": {"a": 5.1, "c": 9.942}, "sites": [["Li", "2c", "1/3", "2/3", 0.25], ["Yb", "2b", 0, 0, 0], ["Ga", "2d", "2/3", "1/3", 0.25], ["F", "12i", 0.0163, 0.3692, 0.642]], "relaxed_in": "r²SCAN", "starting_structure": "a guess, made by putting other elements into another crystal's structure, and relaxing or resizing it with learned potentials"}, "values": {"mean_charges_e": {"Li": 0.92, "Yb": 1.77, "Ga": 2.17, "F": -0.81}, "mean_basin_volumes_Å3": {"Li": 2.9, "Yb": 15.4, "Ga": 6.5, "F": 14.5}}, "ground_state": {"method": "r²SCAN", "program": "our DFT code", "energy_above_hull_meV_per_atom": 55, "magnetic_order": "none"}, "notes_on_the_results": {"notes": ["The remaining notes are on the crystal's structure and ground state.", "r²SCAN puts ytterbium's filled 4f states too high, which often closes a gap. In that functional the crystal's electrons nearly fill whole bands, so the real one may well be a semiconductor.", "Spin–orbit coupling takes the ground state's density of states at the Fermi level from 0.34 to 0.00 per eV per atom."]}, "run_times": {"this_property": ["Our DFT code, r²SCAN single point with Bader charges (18 atoms, 500 k-points): 9 s on 16 vCPUs (AMD EPYC)."]}}